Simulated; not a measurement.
{"formula": "W7MoSe16", "space_group": "P-6m2", "property": "barrier to an ion's migration", "of": {"ion": "Se", "charge": -2, "mechanism": "vacancy", "path": "the easiest"}, "method": {"name": "a search for hops in the learned potential PET-MAD, which gave no path to be calculated in r²SCAN+rVV10", "program": "UPET 0.3.1 and ASE 3.30", "known_error": "For doubly charged ions in crystals without moments we have compared only four barriers with measurements, which plain r²SCAN missed by 0.1 to 0.3 eV, three of them too low."}, "notes": ["Within one search, any second potential only recalculates the energies, with no atom moved, and its figures aren't given here.", "The values leave out spin–orbit coupling."], "caution": "The crystal's structure or ground state is in some doubt; see the notes after the results.", "values": {"barrier_eV": null}, "structure": {"cell": {"a": 6.602, "c": 13.143}, "sites": [["W", "1a", 0, 0, 0], ["W", "3j", 0.5, 0.5, 0], ["W", "3k", 0.8327, 0.1673, 0.5], ["Mo", "1d", "1/3", "2/3", 0.5], ["Se", "2g", 0, 0, 0.3737], ["Se", "2h", "1/3", "2/3", 0.1267], ["Se", "6n", 0.5001, 0.4999, 0.3734], ["Se", "6n", 0.8333, 0.1667, 0.1267]], "relaxed_in": "r²SCAN+rVV10", "starting_structure": "an ordered model of a disordered alloy, made by putting other elements into a structure from the Materials Project or the Crystallography Open Database and relaxing it with the learned potential PET-OMat"}, "ground_state": {"method": "r²SCAN+rVV10", "program": "dft", "energy_above_hull_meV_per_atom": 0, "magnetic_order": "none"}, "notes_on_the_results": {"notes": ["No barrier is given, since in the learned potential PET-MAD the atoms round the vacancy rearrange too far for it to be followed from site to site. That rests on structures that the potential relaxed and DFT didn't.", "The remaining notes are on the crystal's structure and ground state.", "At its size, the gap in r²SCAN+rVV10 is typically 20 to 40% too narrow, by our tests, and can be under half the real one."]}, "run_times": {"this_property": ["The learned potential PET-MAD, relaxations and nudged elastic bands for a vacancy's hops, unfinished (71 atoms): 1.9 min on 16 vCPUs (AMD EPYC)."]}}